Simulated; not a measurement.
{"formula": "CH3NH3AsO2·H2O", "space_group": "P2_1", "property": "lattice thermal conductivity", "of": {"temperature_K": 300}, "method": {"name": "the phonons' Boltzmann equation with three-phonon, four-phonon and isotope scattering, and wave-like tunnelling between branches, on forces from r²SCAN+rVV10", "program": "The DFT code, phono3py 4.13 and FourPhonon 1.3, with our own scripts for the force constants", "known_error": "In our tests near 300 K, some in PBEsol, crystals that were too anharmonic for this method or had imaginary modes came out at 0.3 to 4 times the measured value."}, "notes": ["An element's sites are numbered in the order in which the structure lists them.", "Wavevectors q are in the reciprocal axes of the conventional cell.", "The remaining notes are on the crystal's structure and ground state.", "The gap in r²SCAN+rVV10 is typically 20 to 30% too narrow, by our tests."], "caution": "Some of these results are doubtful; see the notes after them.", "values": {"conductivity_W_per_m_K": null}, "structure": {"cell": {"a": 5.411, "b": 4.652, "c": 10.226, "beta": 94.47}, "sites": [["C", "2a", 0.0411, 0, 0.1603], ["H", "2a", 0.1102, 1.0002, 0.3623], ["H", "2a", 0.1212, 0.4986, 0.9097], ["H", "2a", 0.149, 0.1939, 0.1462], ["H", "2a", 0.1491, 0.6806, 0.6899], ["H", "2a", 0.1453, 0.3096, 0.6904], ["H", "2a", 0.1549, 0.8116, 0.145], ["H", "2a", 0.4206, 0.0025, 0.85], ["H", "2a", 0.4989, 0.8283, 0.9804], ["As", "2a", 0.4371, 0.4883, 0.395], ["O", "2a", 0.3004, 0.9944, 0.6877], ["O", "2a", 0.4349, 0.1094, 0.4431], ["O", "2a", 0.4859, 0.5156, 0.0635], ["N", "2a", 0.0415, 0.4964, 0.7048]], "relaxed_in": "r²SCAN+rVV10", "starting_structure": "a measured one from the Crystallography Open Database"}, "ground_state": {"method": "r²SCAN+rVV10", "program": "dft", "energy_above_hull_meV_per_atom": 66, "magnetic_order": "none"}, "notes_on_the_results": {"notes": ["The conductivity isn't settled, since the calculation gives its phonons a mean width of 46.3% of their frequencies, counting none as over 100%, which is too wide for the method, whose limit is 8%. That width may be the method's error, since the crystal has stiff bonds, with phonons up to 3384 cm⁻¹, and where such bonds swing, as in a molecular ion, this method can overstate four-phonon scattering. Without four-phonon scattering, whose calculated rates are unsure once they are so high, the mean width would be 7.6%. The fitted force constants give no imaginary phonon.", "Much of the heat would pass by tunnelling between modes, which this method overestimates in a crystal of weakly bound layers, chains or molecules. The solution itself came to 2.63 W/(m K), as a mean over directions. That and the figures below may be far off, and count as no values. In our tests, crystals that were too anharmonic mostly came out at 0.4 to 0.9 times their measured conductivities, but CuI at 4 times. The force constants were fitted to the forces in 142 randomly displaced supercells, with Born charges found by perturbation theory with r²SCAN.", "By direction, the solution came to 2.59 W/(m K) along a, 3.05 along b and 2.15 along c, and its principal values are 1.73, 3.05 and 3.11. The lowest lies 33° from c. The lowest isn't settled, since much of it is tunnelling between modes, which this method overestimates across weakly bound layers or chains. The middle principal value, 3.05, may be too high, since 86% of it is tunnelling between modes, which this method overestimates across weakly bound chains or molecules.", "The heat capacity is 1.92 MJ/(m³ K). In displacements as large as classical thermal motion's, the cubic forces are 18% of the harmonic ones. The strongest bonds set that figure, which says little of a loosely held atom. Over all the modes, most of which carry little heat, the phonons' widths are on average 46.3% of their frequencies, and would be 7.6% without four-phonon scattering. Four-phonon collisions make 53% of the scattering of those that carry the heat.", "Half of the heat is carried by phonons below 41 cm⁻¹, and nine tenths below 504, in a spectrum that reaches 3384 and whose widest gap runs from 1688 to 2782. Half is carried by free paths of over 2.2 nm, in modes that hold 1.0% of the heat capacity. Half is carried by phonons that are faster than 2.1 km/s, and half by those that live longer than 1.1 ps. These medians follow whichever modes still carry the heat, so more scattering can raise them.", "By frequency, in steps of 100 cm⁻¹ from zero, the shares of the heat are 74, 3, 4, 4, 3 and 7%, with 4% above 600. By branch, counted from the lowest at each wavevector, the first 6 carry 26, 21, 20, 3, 1 and 2%, and the other 78 together 27%.", "These are the 8 modes with the largest shares of the heat on this mesh of 189 wavevectors, each with its number of equivalent wavevectors, its frequency, speed and lifetime, and their joint share: branch 3 at q = (0, 1/9, 0), ×2, 41 cm⁻¹, 4.9 km/s, 2.6 ps, 7.2%; branch 1 at q = (0, 1/9, 0), ×2, 15 cm⁻¹, 2.1 km/s, 9.2 ps, 4.6%; branch 2 at q = (1/7, 0, 0), ×2, 25 cm⁻¹, 2.6 km/s, 4.3 ps, 4.0%; branch 3 at q = (1/7, 0, 0), ×2, 31 cm⁻¹, 3.1 km/s, 2.9 ps, 3.7%; branch 1 at q = (1/7, 1/9, 0), ×4, 24 cm⁻¹, 2.0 km/s, 4.1 ps, 3.5%; branch 1 at q = (1/7, 0, 0), ×2, 18 cm⁻¹, 2.0 km/s, 6.5 ps, 3.4%; branch 2 at q = (0, 1/9, 1/3), ×4, 31 cm⁻¹, 2.5 km/s, 1.8 ps, 2.9%; branch 2 at q = (0, 1/9, 0), ×2, 25 cm⁻¹, 3.0 km/s, 2.8 ps, 2.9%. The modes nearest Γ also stand for the longer waves that the mesh misses, so their shares, and those of the lowest frequencies, depend on the mesh. The four-phonon rates are sampled at random, so the lifetime and share of a mode that is scattered mostly that way can be far off.", "It would be 16% higher without four-phonon scattering, the same with one isotope of each element, and the same by relaxation times, which treat every collision as resisting the flow. Tunnelling between modes gives 92% of it, or 2.4 W/(m K), which is left out of the shares of the heat above. In grains of 100 nm, whose walls scatter every phonon, it is 2.62 W/(m K), or 100% as much. That includes 2.4 W/(m K) of tunnelling, which was calculated again with the walls' scattering added to the modes' widths. Of the heat in those grains, tunnelling aside, half is carried below 44 cm⁻¹ and nine tenths below 506, and the lowest three branches carry 66%. Tunnelling isn't calculated again for the mean values without four-phonon scattering and with one isotope of each element, but is held at 2.4 W/(m K).", "By the fitted force constants, the lowest optical mode at Γ is 55 cm⁻¹, moving the atoms mostly along b, with 74% of its kinetic energy on O (64% on O3) and 15% on As; and the lowest mode of the waves that double the cell, at q = (0, 0, 1/2), is 23 cm⁻¹, moving the atoms mostly along b, with 60% of its kinetic energy on As and 24% on O (14% on O2). Under 40 cm⁻¹ the fit can be off by tens of cm⁻¹, and can hide a weak instability. A mode can be low because its atoms are heavy, so these shares needn't show which atom is held most loosely.", "At 300 K its phonons are strongly damped. Heat then also shifts their frequencies, which is left out, and can change the value by a third or more. The widths and the four-phonon share may be too high, and the conductivity too low, since the crystal has stiff bonds, with phonons up to 3384 cm⁻¹, and where such bonds swing, as in a molecular ion, this method can overstate four-phonon scattering. Hydrogen's zero-point motion is large, and its effect on the force constants is left out. In our test, r²SCAN gave LiH 1.5 times its measured conductivity, and NaH 3 times a pressed pellet's.", "In its harmonic spectrum, by frozen waves, a mode at Γ or on the zone's boundary is too soft, beside the calculation's noise, to be sure of its frequency or that it's real."]}, "run_times": {"this_property": ["Drawing of randomly displaced supercells: 5 s on 4 vCPUs (AMD EPYC).", "r²SCAN+rVV10 single point, 146 runs: from 5 s (84 atoms, 2×2×2 k-mesh) to 28 s (140 atoms, 4 k-points) on 16 vCPUs (AMD EPYC), summing to 25 min.", "r²SCAN DFPT permittivity and Born charges with their ground state (28 atoms, 40 k-points, further k-points of its own for the field's response): 8 s on 16 vCPUs (AMD EPYC).", "phono3py and FourPhonon, phonon Boltzmann transport with three-phonon scattering and randomly sampled four-phonon processes, after a fit of force constants to given forces (28 atoms, 189 three-phonon q-points): 18 min on 32 vCPUs (AMD EPYC).", "Together these used 16 vCPU-hours."]}}